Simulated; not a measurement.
{"formula": "NdNi2Al3", "space_group": "P6/mmm", "property": "electric field gradients and quadrupole couplings", "method": {"name": "r²SCAN", "program": "our DFT code", "known_error": "In our tests on 74 crystals, 83 quadrupole couplings of various elements lay typically 10% from the measured ones, and within 25% four times in five, though small ones can be far off."}, "notes": ["The gradients are for atoms at rest. Vzz is the tensor's principal value of largest size. A coupling is the size of eQVzz/h, for the isotope's tabulated quadrupole moment Q (Stone, IAEA, INDC(NDS)-0833, 2021).", "In our tests on five metals of lanthanides with 4f in the core, each relaxed in both codes, our DFT code's and VASP's gradients at atoms other than the lanthanide and Pt differed by up to a quarter, and small ones and their asymmetries by more.", "Any hyperfine field from the 4f moments of Nd is left out.", "The remaining notes are on the crystal's structure and ground state.", "Nd is calculated as trivalent, with its 4f electrons held in the core, so their moment and levels are left out. Its PAW file is pslibrary's, regenerated with an added f projector that was set by agreement with VASP."], "caution": "Some of these results are doubtful; see the notes after them.", "structure": {"cell": {"a": 5.316, "c": 4.002}, "sites": [["Nd", "1a", 0, 0, 0], ["Ni", "2c", "1/3", "2/3", 0], ["Al", "3g", 0.5, 0, 0.5]], "relaxed_in": "r²SCAN", "starting_structure": "a calculated one from the Materials Project"}, "values": {"sites": {"Nd": {"Vzz_1e21_V_per_m2": null}, "Ni": {"Vzz_1e21_V_per_m2": null}, "Al": {"Vzz_1e21_V_per_m2": -1.83, "asymmetry": 0.57, "Vzz_axis": "along c", "isotope": "27Al", "quadrupole_coupling_size_MHz": 6.48, "highest_NQR_line_MHz": 1.84}}}, "ground_state": {"method": "r²SCAN", "program": "our DFT code", "energy_above_hull_meV_per_atom": 28, "magnetic_order_without_4f_moments": "none"}, "notes_on_the_results": {"notes": ["In 10²¹ V/m², Vzz comes out as +9.3 (asymmetry 0.00) at Nd. That isn't given as a value, since the 4f electrons are frozen as a round shell, which leaves out their own gradient.", "In 10²¹ V/m², Vzz comes out as +0.13 (asymmetry 0.00) at Ni. That isn't given as a value, since it changes much with the k-points.", "By Löwdin's projections, Al's p orbital along the axis of Vzz holds 0.94 electrons, and the two across it 0.76 each on average. These counts move charge from anions to cations, so they compare only between sites with like neighbours, and to about 0.03 electron. In our tests an imbalance of under 0.2 electron followed the gradient poorly.", "The remaining notes are on the crystal's structure and ground state.", "The crystal lies 28 meV per atom above another structure of this formula, one built by analogy with a form of LaNi₂Al₃, in space group Cmcm."]}, "run_times": {"this_property": ["Our DFT code, r²SCAN single point with electric field gradients (6 atoms, 5,120 k-points): 8 s on 16 vCPUs (AMD EPYC).", "Our DFT code, r²SCAN single point with electric field gradients (6 atoms, 2,304 k-points): 16 s on 4 vCPUs (AMD EPYC).", "Our DFT code, r²SCAN single point (6 atoms, 1,200 k-points): 14 s on 4 vCPUs (AMD EPYC).", "Together these used 4.1 vCPU-minutes."]}}